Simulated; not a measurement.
{"material": "amorphous Si₇₀Sr₃₀ oxide", "family": "silicate glasses and oxynitrides", "design": {"base": "Si", "second": "Sr", "second_percent": 30, "third": null, "third_percent": 0, "fourth": null, "fourth_percent": 0, "nitrogen": 0}, "nominal_atomic_percent": {"O": 62.96, "Si": 25.93, "Sr": 11.11}, "method": "The learned potential PET-MAD-S 1.6 cooled 6 melts of about 100 atoms (starting temperature 3600 to 4400 K) at 80 to 98 K/ps, with its pressure corrected to DFT's, to 45% of their starting temperature, and then to 300 K in a few ps. r²SCAN+rVV10 then relaxed each glass's atoms and volume at 0 K. Springs kept the hot anions from pairing. So fast a quench leaves more disorder than a real glass has, and the composition may really crystallise or unmix. VASP then calculated the cells in r²SCAN+rVV10 at one k-point, without spin. A cell counts as relaxed if no force is over 0.15 eV/Å. A learned potential proposes how the ions follow a strain or a field, and directions in which it slides are pinned. That can leave one cell's modulus a fifth too high. The moduli are Voigt's averages, an upper bound. Neighbours are counted within 1.32 times the cation's usual distance to its three nearest anions, and their means are over the cations. The mean bond length averages each kind of bond's median. The formation energy is from the elements' crystals and molecules, whose runs had their own cutoff and k-meshes, with no correction. The electrons' responses are plain r²SCAN's. The spectrum is of independent electrons on a finer mesh, with the empty bands raised by HSE06's shift. Tauc's line is fitted where α is 30,000 to 200,000 per cm, and no gap is given where it ends well below the cells' lowest transitions. The index is at 633 nm, from ε∞ in a finite field, with that spectrum's dispersion.", "check_against_measurements": {"summary": "Against measurements on dense films and bulk glasses of oxides and oxynitrides, this method's mean error, and its root-mean-square error in a change, were: density 1% low and 5% (45 cases); Young's modulus 18% low and 21% (29 cases); index 1% high and 3% (34 cases); dielectric constant κ 3% low and 37% (76 cases); Tauc gap 13% low and 23% (31 cases, and 1 with no value). Over amorphous materials of all sorts, they were 1% high and 2% for 50 bond lengths, and 1% high and 13% for 53 coordination numbers. No formation energy or thermal conductivity was compared.", "properties": {"density": {"bar": "met", "least_change_taken_as_resolved": "12%"}, "Young's modulus": {"bar": "missed, with an error in a change of 21% (23% among films), against a bar of 11% and 64% for predicting no change", "least_change_taken_as_resolved": "26%"}, "refractive index": {"bar": "missed, with an error in a change of 4.1% among films, against a bar of 3.5% and 19% for predicting no change", "least_change_taken_as_resolved": "7%"}, "dielectric constant κ": {"bar": "missed, with an error in a change of 37% (45% among films), against a bar of 15% and 90% for predicting no change", "least_change_taken_as_resolved": "57%"}, "Tauc gap": {"bar": "missed, with an error in a change of 23%, against a bar of 9% and 39% for predicting no change", "least_change_taken_as_resolved": "26%"}, "mean bond length": {"bar": "missed, with an error in a change of 2.7% among films, against a bar of 2% and 22% for predicting no change", "least_change_taken_as_resolved": "4%"}, "mean coordination number": {"bar": "missed, with an error in a change of 13% (15% among films), against a bar of 10% and 69% for predicting no change", "least_change_taken_as_resolved": "17%"}}}, "density_g_per_cm3": {"mean": 3.057, "standard_error": 0.029, "cells": 6}, "youngs_modulus_gpa": {"mean": 63.014, "standard_error": 2.054, "cells": 6}, "refractive_index": {"mean": 1.572, "standard_error": 0.008, "cells": 4}, "static_dielectric_constant": {"mean": 7.016, "standard_error": 0.282, "cells": 4}, "tauc_gap_ev": {"mean": 6.181, "standard_error": 0.031, "cells": 4}, "mean_coordination": {"mean": 4.785, "standard_error": 0.029, "cells": 6}, "mean_bond_length_angstrom": {"mean": 2.023, "standard_error": 0.015, "cells": 6}, "formation_energy_ev_per_atom": {"mean": -3.11, "standard_error": 0.005, "cells": 6}, "reuss_lower_bound_on_youngs_modulus_gpa": 54.788, "neighbours": {"O": {"Si": {"number": 1.652, "median_distance_angstrom": 1.627}, "Sr": {"number": 1.164, "median_distance_angstrom": 2.584}}, "Si": {"O": {"number": 4.013, "median_distance_angstrom": 1.627}}, "Sr": {"O": {"number": 6.582, "median_distance_angstrom": 2.584}}}, "spectrum": {"note": "Near and below the gap it includes the defect states that so fast a quench leaves.", "photon_energy_ev": [5.2, 5.7, 6.2, 6.7, 7.2, 7.7, 8.2, 8.7, 9.2], "epsilon_2": [0.002, 0.006, 0.033, 0.094, 0.186, 0.332, 0.518, 0.899, 1.26]}, "notes_on_the_results": {"remarks": ["HSE06's highest filled and lowest empty levels at Γ, which may be a defect's, lie 5.24, 5.28, 5.64, 5.16 eV apart in the cells. It puts the six levels on each side of the gap 1.10 eV further apart, on average, than r²SCAN does.", "Tauc's line is fitted to the cells' mean r²SCAN spectrum of independent electrons, raised by that much, where α is 30,000 to 200,000 cm⁻¹. α first reaches 10,000 cm⁻¹ at 6.40 eV and 100,000 cm⁻¹ at 8.05 eV.", "The cells' own indices are 1.581, 1.561, 1.589, 1.556, and those cells' mean density is 3.049 g/cm³."]}, "run_times": ["melt and quench on the learned potential PET-MAD-S 1.6 (with VASP's single points, to correct its pressure), 6 runs (100 to 102 atoms): 6,147 to 9,124 s each on 4 vCPUs (AMD EPYC).", "r²SCAN+rVV10 relaxation in VASP, 6 runs (100 to 102 atoms): 250 to 1,283 s each on 16 vCPUs (AMD EPYC, Intel Xeon).", "r²SCAN response to a field in VASP, 4 runs (100 atoms): 846 to 1,772 s each on 16 vCPUs (AMD EPYC, Intel Xeon).", "r²SCAN response to a field in VASP (again, by damped steps, as the Born charges had missed their sum rule), 3 runs (100 atoms): 968 to 2,796 s each on 16 vCPUs (AMD EPYC, Intel Xeon).", "r²SCAN+rVV10 force constants in VASP, 4 runs (100 atoms): 420 to 760 s each on 16 vCPUs (AMD EPYC, Intel Xeon).", "r²SCAN+rVV10 elastic constants in VASP, 6 runs (100 to 102 atoms): 762 to 1,230 s each on 16 vCPUs (AMD EPYC, Intel Xeon).", "HSE06 levels in VASP, 4 runs (100 atoms): 158 to 318 s each on 16 vCPUs (AMD EPYC).", "r²SCAN optical spectrum in VASP, 4 runs (100 atoms): 540 to 738 s each on 16 vCPUs (AMD EPYC, Intel Xeon)."]}